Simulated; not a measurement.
{"formula": "La2CoN2", "space_group": "I4/mmm", "property": "band gap", "method": {"name": "HSE06, without phonons or spin–orbit coupling", "program": "dft", "known_error": "In our tests HSE06 left no gap in two magnets that are measured to have one of about 1 eV or more."}, "notes": ["The calculation keeps the crystal's symmetry, so it could miss a gap that needs orbitals or charges to order, or atoms to pair.", "The remaining notes are on the crystal's structure and ground state.", "r²SCAN can give a metal moments that are too large, or that the real one lacks, and can choose the wrong order.", "r²SCAN puts the magnetic metals Cr, Fe and Co too low in energy beside many of their compounds, so this crystal's energy above the hull may be too high."], "caution": "Some of these results are doubtful; see the notes after them.", "values": {"band_gap_eV": 0.0}, "structure": {"cell": {"a": 3.792, "c": 11.984}, "sites": [["La", "4e", 0, 0, 0.3562], ["Co", "2a", 0, 0, 0], ["N", "4e", 0, 0, 0.1518]], "relaxed_in": "r²SCAN", "starting_structure": "a calculated one from the Alexandria database"}, "ground_state": {"method": "r²SCAN", "program": "dft", "energy_above_hull_meV_per_atom": 57, "band_gap_eV": 0.0, "magnetic_order": "antiferromagnetic", "kind_of_order_is_decided_in_this_method": false}, "notes_on_the_results": {"notes": ["HSE06's state is the lower of two that were found with the d or f orbitals filled differently, by 1 meV per atom.", "The remaining notes are on the crystal's structure and ground state.", "The magnetic order is undecided, since the lowest states are too close to rank with confidence.", "A non-collinear magnetic order, of which none was calculated, is likely to be lower."]}, "run_times": {"this_property": ["HSE06 single point with band energies, 2 runs (10 atoms, 90 k-points, bands at 7 k-points, spin-polarised): 47 to 53 s each on 16 vCPUs (AMD EPYC).", "PBEsol+U single point, 2 runs (10 atoms, 3×3×3 k-mesh, spin-polarised): 6 to 9 s each on 4 vCPUs (AMD EPYC).", "PBEsol+U search for the lowest filling of the orbitals (10 atoms, 3×3×3 k-mesh, spin-polarised, light settings): 2.4 min on 4 vCPUs (AMD EPYC).", "Together these used 37 vCPU-minutes."]}}